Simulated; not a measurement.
{"formula": "Ce3ON2", "space_group": "Immm", "property": "band gap", "method": {"name": "HSE06, without phonons or spin–orbit coupling", "program": "dft", "known_error": "In our tests HSE06 left no gap in two magnets that are measured to have one of about 1 eV or more."}, "notes": ["The calculation keeps the crystal's symmetry, so it could miss a gap that needs orbitals or charges to order, or atoms to pair.", "The remaining notes are on the crystal's structure and ground state.", "r²SCAN leaves the 4f electron of trivalent Ce at the Fermi level, which can make an insulator a metal. A partly filled 4f shell has several states in r²SCAN, and a calculation can end in one that is up to 0.1 eV per atom above the lowest.", "r²SCAN can give a metal moments that are too large, or that the real one lacks, and can choose the wrong order."], "caution": "Some of these results are doubtful; see the notes after them.", "values": {"band_gap_eV": 0.0, "sizes_of_the_largest_moments_within_atomic_spheres_μB": {"Ce": 0.91}}, "structure": {"cell": {"a": 3.584, "b": 5.059, "c": 10.753}, "sites": [["Ce", "2a", 0, 0, 0], ["Ce", "4i", 0, 0, 0.3306], ["O", "2d", 0.5, 0, 0.5], ["N", "4j", 0.5, 0, 0.1682]], "relaxed_in": "r²SCAN", "starting_structure": "a calculated one from the Alexandria database"}, "ground_state": {"method": "r²SCAN", "program": "dft", "energy_above_hull_meV_per_atom": 0, "band_gap_eV": 0.0, "magnetic_order": "antiferromagnetic"}, "notes_on_the_results": {"notes": ["HSE06's state is the lower of two that were found with the d or f orbitals filled differently, by 3 meV per atom."]}, "run_times": {"this_property": ["HSE06 single point with band energies, 2 runs (12 atoms, 72 k-points, bands at 10 k-points, spin-polarised): 4.5 to 16 min each on 16 vCPUs.", "PBEsol+U single point, 2 runs (12 atoms, 15 k-points, spin-polarised): 16 to 28 s each on 4 vCPUs (Intel Xeon).", "PBEsol+U search for the lowest filling of the orbitals (12 atoms, 15 k-points, spin-polarised, light settings): 64 s on 4 vCPUs (Intel Xeon).", "Together these used 5.7 vCPU-hours."]}}